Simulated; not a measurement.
{"formula": "GeSe2", "space_group": "I-42d", "property": "a dopant's or impurity's charge states, levels and formation energy", "of": {"defect": "Zn on Ge's site"}, "series": ["Guests on Ge's site in GeSe2 (I-42d)", "Zn on Ge's site in different crystals"], "results": {"r²SCAN+rVV10": {"method": {"name": "r²SCAN+rVV10 supercell at one k-point, searched from several starting structures in PBEsol, corrected for its size, and set against HSE06's band edges, with the energies of the states that are stable or nearly so from a larger supercell of 96 atoms", "program": "VASP 6.6.1 for the supercells and the alignment of the band edges, and our DFT code for the host's permittivities, gap in HSE06 and competing phases, with our own scripts for the search, the relaxations and the size correction", "known_error": "As it's run here, against 16 measured levels of s and p elements on a site (12 in Si or Ge), this method was 0.09 eV off on average, or 7% of the gap (34% at worst), where guessing mid-gap is 31% off. That passed our mark. It gave no value for 2 more. The tests of the method as it's run here weren't blind: the calculation, and our rules for which values count, were refined after results on those cases had been seen, though nothing was fitted to them. Formation energies were checked only for 8 interstitial 3d metals in Si, and were 0.43 eV (16%) from measured ones on average, and mostly too low.", "formation_energies": "They are VASP's, all lowered by 0.02 eV, which is our DFT code's difference from it on single points at a charge of −2, each with its own elements. That is because VASP's PAW files here are lighter."}, "values": {"host_band_gap_in_HSE06_eV": 2.38, "stable_charges": [0, -2], "further_charges_may_be_stable": true, "transition_levels": [{"charges": "0/-2", "above_valence_band_eV": 0.96, "below_conduction_band_eV": 1.42}], "formation_energy_with_fermi_level_at_valence_band_top_eV": {"0": 1.54, "-2": 3.46}, "formation_energy_with_fermi_level_in_mid_gap_eV": 1.08, "growth_for_these_energies": {"favours_the_defect": "most", "chemical_potentials_from_elements_at_0_K_eV": {"Zn": -1.66, "Ge": -0.9}, "in_equilibrium_with": ["elemental Se", "solid ZnSe from the Materials Project"]}}, "bader_charges": {"method": "Bader's partition of r²SCAN+rVV10's density in our DFT code, on VASP's structures and spins, in units of e. They are usually much smaller than formal charges.", "by_the_cell's_charge": {"0": {"guest": 0.77, "atom_that_it_replaces": 1.01, "nearest_neighbours": [{"element": "Se", "count": 4, "mean_charge": -0.43, "in_the_perfect_crystal": -0.5}]}, "−2": {"guest": 0.78, "atom_that_it_replaces": 1.01, "nearest_neighbours": [{"element": "Se", "count": 4, "mean_charge": -0.65, "in_the_perfect_crystal": -0.5}]}}}, "second_code": {"method": "Our DFT code repeated the stable states in r²SCAN+rVV10 as single points on VASP's structures and spins, with its own PAW files and its own energies of the elements. It then searched each for a lower electronic state, with the spin free and the atoms held. The structures, the band edges, any change in a larger supercell and any hydrogen-like estimate are taken from the first calculation, so those aren't checked.", "levels_above_valence_band": {"(0/−2)": {"VASP_eV": 0.96, "dft_eV": 0.96, "difference_as_percent_of_the_gap": 0.1}}, "formation_energy_from_the_elements_in_mid_gap": {"VASP_eV": 0.35, "dft_eV": 0.33, "difference_as_percent": -6.8}, "search_by_charge": {"0": "It found no state more than 0.05 eV lower.", "−2": "It found no state more than 0.05 eV lower."}}, "g0w0": {"method": "Our DFT code ran G₀W₀ from r²SCAN, without spin–orbit coupling, on the host's own cell, with a k-mesh of 4×4×4, and on the defect's closed shells, with the supercell's 48 sites and one k-point. A closed shell's quasiparticle gives the level with the atoms held, and our own code corrects that for the cell's size, taking its charge as a point. VASP's energy of the relaxation that follows is added where an electron leaves, and subtracted where one arrives. A level that takes several electrons at once is the mean of its steps. These levels weren't converged in the cell's size or checked against measurements, and a d or f level can depend strongly on the functional from which G₀W₀ starts.", "host's_gap_eV": 2.7, "levels": {"(0/−2)": {"r²SCAN+rVV10's_level_as_percent_of_HSE06's_gap": 40, "G₀W₀'s_level_above_its_valence_band_eV": 1.11, "as_percent_of_its_gap": 41, "steps": [{"from_charge": 0, "to_charge": -1, "G₀W₀'s_level_with_the_atoms_held_eV": 2.56, "r²SCAN+rVV10's_relaxation_energy_eV": 1.48, "change_in_a_larger_supercell_eV": 0.17}, {"from_charge": -2, "to_charge": -1, "G₀W₀'s_level_with_the_atoms_held_eV": 0.9, "r²SCAN+rVV10's_relaxation_energy_eV": 0.1, "change_in_a_larger_supercell_eV": -0.04}]}}}}, "HSE06": {"method": {"name": "HSE06 supercell at one k-point, with the atoms relaxed from where r²SCAN+rVV10 left them after a search in PBEsol, and corrected for its size, with r²SCAN+rVV10's changes of energy in a larger supercell of 96 atoms", "program": "Our DFT code, after the semilocal runs in VASP 6.6.1, with our own scripts for the search, the relaxations and the size correction", "known_error": "As it's run here, against 18 measured levels of s and p elements on a site (13 in Si or Ge), this method was 0.08 eV off on average, or 9% of the gap (36% at worst), and mostly too high, where guessing mid-gap is 32% off. That passed our mark. The tests of the method as it's run here weren't blind: the calculation, and our rules for which values count, were refined after results on those cases had been seen, though nothing was fitted to them."}, "values": {"host_band_gap_eV": 2.45, "stable_charges": [0, -2], "further_charges_may_be_stable": true, "transition_levels": [{"charges": "0/-2", "above_valence_band_eV": 1.11, "below_conduction_band_eV": 1.34}]}}, "DD-RSH-CAM": {"method": {"name": "DD-RSH-CAM supercell at one k-point, with the atoms relaxed from where r²SCAN+rVV10 left them after a search in PBEsol, and corrected for its size, with r²SCAN+rVV10's changes of energy in a larger supercell of 96 atoms", "program": "Our DFT code, after the semilocal runs in VASP 6.6.1, with our own scripts for the search, the relaxations and the size correction", "known_error": "As it's run here, against 16 measured levels of s and p elements on a site (13 in Si or Ge), this method was 0.10 eV off on average, or 10% of the gap (42% at worst), and mostly too high, where guessing mid-gap is 31% off. That passed our mark. It gave no value for 2 more. The tests of the method as it's run here weren't blind: the calculation, and our rules for which values count, were refined after results on those cases had been seen, though nothing was fitted to them."}, "values": {"host_band_gap_eV": 2.85, "stable_charges": [0, -2], "further_charges_may_be_stable": true, "transition_levels": [{"charges": "0/-2", "above_valence_band_eV": 1.3, "below_conduction_band_eV": 1.55}]}}}, "agreement": "The functionals r²SCAN+rVV10, HSE06 and DD-RSH-CAM agree that this defect can turn negative (an acceptor level), and that it is stable at a charge of 0 and −2. A level counts here however deep it is, and needn't dope the crystal. Further charges may be stable in each. The one level that can be compared is (0/−2): r²SCAN+rVV10, HSE06 and DD-RSH-CAM put it 40%, 45% and 46% of the way up their gaps, and differ by 6% of the gap. These results aren't independent: the hybrids start from r²SCAN+rVV10's structures and spins, or from each other's, and try no other charge, and r²SCAN+rVV10 takes HSE06's band edges.", "formation_energy_from_the_elements_in_mid_gap": {"about": "The guest comes from its element at 0 K, and any atom that it replaces returns to its own, so no compound limits their chemical potentials. The Fermi level is in the middle of HSE06's gap, and each method has its own lowest charge there. The elements have r²SCAN's structures and magnetic orders in each method, but for weak moments and moves worth under 0.05 eV, and any change that r²SCAN found in a larger supercell is added in each. Unless it's noted otherwise, the r²SCAN and rev-vdW-DF2 values are VASP's, shifted by our DFT code's difference from it on single points in r²SCAN. The HSE06 value comes from the same code and supercells as its levels, with no dispersion forces. The rev-vdW-DF2 value comes from single points in VASP on r²SCAN's structures and spins, at each charge within 0.5 eV of the lowest in r²SCAN. HSE06's and rev-vdW-DF2's formation energies haven't been checked against measurements.", "r²SCAN+rVV10": {"program": "VASP, shifted towards our DFT code", "charge": -2, "energy_eV": 0.33}, "HSE06": {"program": "our DFT code", "charge": -2, "energy_eV": 0.4, "by_charge_with_fermi_level_at_valence_band_top_eV": {"0": 0.63, "−2": 2.85}}, "rev-vdW-DF2": {"program": "VASP, shifted towards our DFT code", "charge": -2, "energy_eV": 0.54}, "agreement": {"on_the_sign": "they agree", "spread_eV": 0.21, "spread_as_percent_of_the_mean_size": 50}}, "explaining_quantities": {"about": "These are for the first supercell, and the charges that came out stable, except those whose energy is only an estimate. Each functional relaxes from the last one's structure, and stops once it's predicted to gain under 8 meV more (16 in r²SCAN, after its first step), so distances may be a few hundredths of an Å off its own minimum, or still the last one's. One k-point can split bonds that should be equal, by as much as 6% for a soft centre in a narrow gap, and so a splitting of that size doesn't show a real distortion. A guest's move off its site may be false too. Orbitals are Kohn–Sham ones at the supercell's one k-point, which misses the band edges, and count from that functional's own valence-band top with no correction for the cell's charge, so they aren't transition levels. The nearest atoms needn't all be bonded.", "host_band_edges_on_r²SCAN+rVV10's_structure_with_the_mean_potentials_aligned": {"r²SCAN+rVV10": {"valence_band_top_eV": 0.0, "conduction_band_bottom_eV": 1.8}, "HSE06": {"valence_band_top_eV": -0.28, "conduction_band_bottom_eV": 2.09}}, "host_static_permittivity_in_r²SCAN_principal_values": [9.4, 9.4, 10.5], "r²SCAN+rVV10": {"moments_and_shares": "within VASP's atomic spheres", "nearest_atoms_of_the_replaced_atom_Å": {"Se": [2.37, 2.37, 2.37, 2.37]}, "by_charge": {"0": {"nearest_atoms_Å": {"Se": [2.3, 2.31, 2.64, 2.69]}, "guest_off_its_site_Å": 1.1, "largest_move_of_a_host_atom_Å": 0.84, "the_cell's_moment_μB": 0, "highest_filled_orbital": {"eV": 0.03, "percent_on_the_guest": 2}, "lowest_empty_orbital": {"eV": 1.63, "percent_on_the_guest": 0}}, "-2": {"nearest_atoms_Å": {"Se": [2.43, 2.43, 2.43, 2.43]}, "guest_off_its_site_Å": 0.01, "largest_move_of_a_host_atom_Å": 0.13, "the_cell's_moment_μB": 0, "highest_filled_orbital": {"eV": 0.28, "percent_on_the_guest": 6}, "lowest_empty_orbital": {"eV": 2.17, "percent_on_the_guest": 0}}}}, "HSE06": {"moments_and_shares": "Hirshfeld's and Voronoi's, in our DFT code", "nearest_atoms_of_the_replaced_atom_Å": {"Se": [2.36, 2.36, 2.36, 2.36]}, "by_charge": {"0": {"nearest_atoms_Å": {"Se": [2.3, 2.31, 2.65, 2.7]}, "guest_off_its_site_Å": 1.09, "largest_move_of_a_host_atom_Å": 0.85, "the_cell's_moment_μB": 0, "highest_filled_orbital": {"eV": 0.0, "percent_on_the_guest": 2}, "lowest_empty_orbital": {"eV": 2.46, "percent_on_the_guest": 1}}, "-2": {"nearest_atoms_Å": {"Se": [2.44, 2.44, 2.45, 2.45]}, "guest_off_its_site_Å": 0.01, "largest_move_of_a_host_atom_Å": 0.12, "the_cell's_moment_μB": 0, "highest_filled_orbital": {"eV": 0.26, "percent_on_the_guest": 4}, "lowest_empty_orbital": {"eV": 2.83, "percent_on_the_guest": 0}}}}, "DD-RSH-CAM": {"moments_and_shares": "Hirshfeld's and Voronoi's, in our DFT code", "nearest_atoms_of_the_replaced_atom_Å": {"Se": [2.36, 2.36, 2.36, 2.36]}, "by_charge": {"0": {"nearest_atoms_Å": {"Se": [2.32, 2.32, 2.66, 2.7]}, "guest_off_its_site_Å": 1.1, "largest_move_of_a_host_atom_Å": 0.85, "the_cell's_moment_μB": 0, "highest_filled_orbital": {"eV": 0.02, "percent_on_the_guest": 2}, "lowest_empty_orbital": {"eV": 2.84, "percent_on_the_guest": 1}}, "-2": {"nearest_atoms_Å": {"Se": [2.44, 2.44, 2.44, 2.45]}, "guest_off_its_site_Å": 0.01, "largest_move_of_a_host_atom_Å": 0.13, "the_cell's_moment_μB": 0, "highest_filled_orbital": {"eV": 0.25, "percent_on_the_guest": 3}, "lowest_empty_orbital": {"eV": 3.25, "percent_on_the_guest": 0}}}}}, "structure": {"host": {"relaxed_in": "r²SCAN+rVV10", "relaxed_by": "our DFT code", "cell": {"a": 5.793, "c": 9.642}, "sites": [["Ge", "4a", 0, 0, 0], ["Se", "8d", 0.2477, 0.25, 0.125]], "starting_structure": "a calculated one from the Materials Project"}, "defect_in_r²SCAN+rVV10": {"supercell_vectors_Å": [[-11.586, 0.0, 0.0], [0.0, -11.586, 0.0], [-5.793, -5.793, 9.642]], "the_16_nearest_atoms_from_the_guest_by_charge_Å": {"0": [["Se", -1.75, 1.47, -0.3], ["Se", 1.66, -1.56, -0.38], ["Se", 0.87, 0.75, 2.37], ["Se", -0.94, -0.9, 2.35], ["Se", 1.56, 1.4, -2.63], ["Ge", 3.05, -0.05, -1.45], ["Ge", -3.09, -0.05, -1.43], ["Se", -1.62, -1.51, -2.61], ["Ge", -0.19, 2.66, 3.5], ["Ge", 0.12, -2.78, 3.48], ["Se", 1.43, 4.27, -0.06], ["Se", 4.32, 1.42, -0.11], ["Se", -4.39, -1.52, -0.1], ["Se", -1.48, -4.41, -0.06], ["Se", -1.49, 4.22, 2.27], ["Se", 1.44, -4.34, 2.25]], "-2": [["Se", 1.49, 1.5, 1.19], ["Se", -1.49, 1.51, -1.2], ["Se", -1.51, -1.5, 1.18], ["Se", 1.51, -1.5, -1.18], ["Ge", -2.86, 0.11, -2.37], ["Ge", -0.12, -2.86, 2.37], ["Ge", 2.87, -0.11, -2.36], ["Ge", 0.1, 2.86, 2.38], ["Se", 1.46, 1.43, -3.54], ["Se", 1.44, -1.46, 3.53], ["Se", -1.47, -1.46, -3.54], ["Se", -1.44, 1.45, 3.56], ["Se", -4.35, -1.41, -1.25], ["Se", -1.4, 4.35, 1.26], ["Se", 1.44, 4.35, -1.21], ["Se", 1.39, -4.36, 1.25]]}}}, "notes": {"on all the methods": ["Charges from 0 to −2 were calculated, in a supercell of 48 atoms whose images lie 11.6 Å apart. There, at one mean-value k-point, away from Γ, VASP relaxed 43 defect structures with PBEsol, and then, with r²SCAN+rVV10, the best at each charge that the defect held. A relaxation stops, often at its first step in the second functional, once it is predicted to gain under 4 meV more in the first or 8 meV in the second (16 after its first step), and that gain is counted. One that runs out of steps may have up to 50 meV left. The size correction (after Kumagai and Oba) uses a static permittivity of 9.4 to 10.5 by axis. Of the structures in PBEsol, 28 began from random distortions, at charges of 0, −1 and −2. Where PBEsol left other forms near the best there, the lowest few were relaxed in r²SCAN+rVV10 too. Last, three in PBEsol began from the best structure of a nearby charge. That stage found no clearly lower state that is counted.", "At a charge of −2 at least one starting structure didn't settle, or moved atoms too far out for this cell, and is left out. No run was made at a positive charge, since the search stops where PBEsol shows no level of the defect's own for more holes, so such a state isn't ruled out.", "This Zn has no valence electron left to give once the defect's charge is −2, so at 0 the further holes are on the host's atoms.", "Only the nearest neighbours are listed, so longer bonds may be left out.", "Every value leaves out spin–orbit coupling, which in r²SCAN+rVV10 narrows the host's gap by 0.06 eV (4%).", "The host was relaxed with its symmetry kept. On a coarser k-mesh that both codes took, VASP's gap with the supercell's PAW files differs from our DFT code's in HSE06 by +0.000 eV (+0.0%), and in DD-RSH-CAM by −0.019 eV (−0.7%).", "DD-RSH-CAM's share of exact exchange comes from the electronic permittivity in r²SCAN, and wasn't made self-consistent. Fitted to the screening in the random-phase approximation on r²SCAN's bands, its inverse range is 1.19 Å⁻¹.", "The search can still miss a lower structure. In 91 settled defects of a random sample, twelve further random starting structures at each charge that they held lowered the least energy at some Fermi level by over 0.1 eV in 11, in r²SCAN's first supercell. The median of those falls was 0.4 eV (17% of the gap), and the largest 1.9 eV. Counting unstable charges too, 27 of 424 states fell by over 0.1 eV. This record's values include no such further random structures.", "To scale any error here, 0.1 eV is 4.2% of this crystal's gap in HSE06. The tests and other runs of ours that the methods' notes cite mostly used earlier builds of the programs."], "on r²SCAN+rVV10": ["Aligned by the mean electrostatic potential, HSE06's valence-band top lies 0.28 eV below r²SCAN+rVV10's, and its conduction-band bottom 0.29 eV above r²SCAN+rVV10's, whose gap is 1.80 eV with the supercell's settings. Unless it is said below, a deep level stays put while those edges move, so its depth changes by that edge's shift.", "With r²SCAN+rVV10, VASP also relaxed the states that are stable or nearly so in a larger supercell, of 96 atoms whose images lie 15.1 Å apart, and corrected them likewise. That changed their energies by −0.17 eV at 0, 0.00 eV at −1, −0.02 eV at −1 with the hole trapped, −0.03 eV at −1 with the hole trapped in another way and −0.04 eV at −2. The results include those changes, while the structures and the relaxation that follows a capture are the first cell's. Any other charge takes the change of the nearest one that was repeated without a trapped carrier. Counting from the valence-band top, the first cell alone gave (0/−1) at 0.81 eV; (−1/−2) at 0.97 eV.", "The level (0/−2) takes more than one electron at once, but there the charge −1 lies 0.00 eV higher with its hole self-trapped (and its self-interaction taken out), so near that a negative U isn't shown.", "At a charge of −2, it has 4 Se at 2.43 Å, where Ge had 4 Se at 2.37 Å. At a charge of 0, it has 4 Se at 2.30 to 2.69 Å, where Ge had 4 Se at 2.37 Å, and lies 1.1 Å off the site, and 2 Se atoms have moved 0.8 Å towards the defect's site, and two Se have formed a bond of 2.45 Å.", "The following capture's numbers are only for information, and aren't settled, since one of its two states is never stable. At a charge of −1 the defect can capture an electron from the conduction-band bottom, which frees 1.42 eV. The atoms then move, by 4.0 amu^½ Å in mass-weighted distance, and give 0.22 eV to phonons, so the emission peaks at 1.21 eV. Of that relaxation, 0.07 eV is the correction for the cell's size, mostly for the ions' polarisation beyond it. The motion and its forces are only those within the cell. By the forces that set off that motion, the phonons' mean energy is 24 meV, and so the Huang–Rhys factor is 8.9. That makes the band 0.17 eV wide at half its height in the cold, and 0.26 eV at 300 K. The two states' parabolas cross 1.7 eV up, which is the classical barrier to capture without light. Any error in HSE06's gap passes into these energies. This capture is at the level (−1/−2), 0.95 eV above the valence-band top and 1.42 eV below the conduction-band bottom. That isn't among the levels above, since the state at a charge of −1 misses being stable by 0.00 eV where it comes nearest. In that state the hole traps itself. It is shared by two Se, which close from 3.83 to 3.68 Å and hold 35% and 15% of its orbital.", "With the Fermi level at the valence-band top, the formation energy is 2.50 eV at a charge of −1. By these runs that charge is never stable.", "With the Fermi level less than 0.65 eV below the conduction-band bottom its energy is below zero, so it would form until it had pushed the Fermi level back.", "The chemical potentials rest on energies at 0 K in r²SCAN+rVV10, by our DFT code, of the elements, the host and any competing phases, each relaxed within its symmetry and searched for lower magnetic states in small cells. Those phases were picked from lists of known and predicted crystals by earlier calculations and learned potentials' estimates, so one may have been missed. Unmeasured cells that seem to be only the host with a little of the guest weren't counted."], "on HSE06": ["Our DFT code then relaxed the perfect cell and four of the defect's structures in HSE06, on the same lattice but without dispersion forces. The perfect cell's atoms moved by up to 0.02 Å, which gained 0.05 eV, and the defect's structures were given the same moves beforehand. The valence-band top and the gap of 2.44 eV are HSE06's by our DFT code for the crystal's own cell, whose atoms were relaxed likewise, but on a k-mesh and with its symmetry kept. That widened the gap by 0.07 eV.", "At each structure's end our DFT code searched for a lower electronic state, with the net spin free. The atoms were held in that search, so it can miss a state that is lower only once they have moved. For the states that count it found none more than 0.03 eV lower.", "With r²SCAN+rVV10, VASP also relaxed the states that are stable or nearly so in a larger supercell, of 96 atoms whose images lie 15.1 Å apart, and corrected them likewise. That changed their energies by −0.17 eV at 0, −0.02 eV at −1 and −0.04 eV at −2. HSE06 wasn't run in that cell, and its energies at those charges are given the same changes. Any other charge takes the change of the nearest one that was repeated without a trapped carrier. Where its own hole is spread and not trapped, that state takes the change of the one without it.", "As the Fermi level rises through the gap, the defect's charge goes from 0 to −2. (0/−2) lies 1.11 eV above the valence-band top and 1.34 eV below the conduction-band bottom. It takes more than one electron at once (negative U), and there the charge −1 lies 0.24 eV higher. No positive state was found to be stable in the gap.", "Counting from the valence-band top, the study from r²SCAN+rVV10's energies, in HSE06's gap of 2.38 eV on r²SCAN's structure, has (0/−2) at 0.96 eV.", "At a charge of −2, it has 4 Se at 2.44 Å, where Ge had 4 Se at 2.36 Å. At a charge of 0, it has 4 Se at 2.30 to 2.70 Å, where Ge had 4 Se at 2.36 Å, and lies 1.1 Å off the site, and 2 Se atoms have moved 0.8 Å towards the defect's site, and two Se have formed a bond of 2.40 Å.", "The defect's own relaxation in HSE06 gained 0.03 eV at 0, 0.06 eV at −1 and 0.02 eV at −2.", "The following capture's numbers are only for information, and aren't settled, since one of its two states isn't counted as stable. At a charge of −1 the defect can capture a hole from the valence-band top, which frees 1.35 eV. The atoms then move, by 14.1 amu^½ Å in mass-weighted distance, and give 1.15 eV to phonons, so the emission peaks at 0.20 eV. Of that relaxation, 0.05 eV is the correction for the cell's size, mostly for the ions' polarisation beyond it. The motion and its forces are only those within the cell. Any error in HSE06's gap passes into these energies. So this capture's relaxation probably includes a step from one well to another, which one pair of parabolas doesn't describe, and no phonon energy, Huang–Rhys factor, barrier or width is given. This capture is at the level (0/−1), 1.35 eV above the valence-band top and 1.10 eV below the conduction-band bottom. That isn't among the levels above, since the state at a charge of −1 misses being stable by 0.24 eV where it comes nearest. In that state, with one unpaired electron and 73% of the atoms' spin on two Se, it has 4 Se at 2.39 to 2.50 Å, where Ge had 4 Se at 2.36 Å, and lies 0.3 Å off the site.", "HSE06 often makes so wide a gap too narrow, by a few tenths of an eV or, in the widest, by over 2 eV, so levels may lie further from one edge or both than is given, and one just inside the true gap may be missed."], "on DD-RSH-CAM": ["Our DFT code then relaxed the perfect cell and four of the defect's structures in DD-RSH-CAM, on the same lattice but without dispersion forces. The perfect cell's atoms moved by up to 0.02 Å, which gained 0.07 eV, and the defect's structures were given the same moves beforehand. The valence-band top and the gap of 2.85 eV are DD-RSH-CAM's by our DFT code for the crystal's own cell, whose atoms were relaxed likewise, but on a k-mesh and with its symmetry kept. That widened the gap by 0.09 eV. DD-RSH-CAM's share of exact exchange falls from 100% at short range to 14% at long range, which is the inverse of the crystal's electronic permittivity, and is half way between at 0.4 Å.", "At each structure's end our DFT code searched for a lower electronic state, with the net spin free. The atoms were held in that search, so it can miss a state that is lower only once they have moved. For the states that count it found none more than 0.03 eV lower.", "With r²SCAN+rVV10, VASP also relaxed the states that are stable or nearly so in a larger supercell, of 96 atoms whose images lie 15.1 Å apart, and corrected them likewise. That changed their energies by −0.17 eV at 0, −0.02 eV at −1 and −0.04 eV at −2. DD-RSH-CAM wasn't run in that cell, and its energies at those charges are given the same changes. Any other charge takes the change of the nearest one that was repeated without a trapped carrier. Where its own hole is spread and not trapped, that state takes the change of the one without it.", "As the Fermi level rises through the gap, the defect's charge goes from 0 to −2. (0/−2) lies 1.30 eV above the valence-band top and 1.55 eV below the conduction-band bottom. It takes more than one electron at once (negative U), and there the charge −1 lies 0.25 eV higher. No positive state was found to be stable in the gap.", "Counting from the valence-band top, the study from r²SCAN+rVV10's energies, in HSE06's gap of 2.4 eV, has (0/−2) at 0.96 eV. That puts (0/−2) 1.42 eV below HSE06's conduction-band bottom.", "At a charge of −2, it has 4 Se at 2.44 Å, where Ge had 4 Se at 2.36 Å. At a charge of 0, it has 4 Se at 2.32 to 2.70 Å, where Ge had 4 Se at 2.36 Å, and lies 1.1 Å off the site, and 2 Se atoms have moved 0.8 Å towards the defect's site, and two Se have formed a bond of 2.39 Å.", "The defect's own relaxation in DD-RSH-CAM gained 0.04 eV at 0, 0.08 eV at −1 and 0.03 eV at −2.", "The following capture's numbers are only for information, and aren't settled, since one of its two states isn't counted as stable. At a charge of −1 the defect can capture a hole from the valence-band top, which frees 1.55 eV. The atoms then move, by 14.0 amu^½ Å in mass-weighted distance, and give 1.23 eV to phonons, so the emission peaks at 0.32 eV. Of that relaxation, 0.05 eV is the correction for the cell's size, mostly for the ions' polarisation beyond it. The motion and its forces are only those within the cell. Any error in DD-RSH-CAM's gap passes into these energies. So this capture's relaxation probably includes a step from one well to another, which one pair of parabolas doesn't describe, and no phonon energy, Huang–Rhys factor, barrier or width is given. This capture is at the level (0/−1), 1.55 eV above the valence-band top and 1.31 eV below the conduction-band bottom. That isn't among the levels above, since the state at a charge of −1 misses being stable by 0.25 eV where it comes nearest. In that state, with one unpaired electron and 76% of the atoms' spin on two Se, it has 4 Se at 2.40 to 2.52 Å, where Ge had 4 Se at 2.36 Å, and lies 0.3 Å off the site."]}, "run_times": ["HSE06 single point, with a search for lower states, in our DFT code, 2 runs (48 atoms): 182 to 246 s each on 8 vCPUs (AMD EPYC).", "HSE06 relaxation, with a search for lower states, in our DFT code, 5 runs (48 atoms): 115 to 631 s each on 8 vCPUs (AMD EPYC, Intel Xeon).", "HSE06 band edges of the host in our DFT code (6 atoms): 10 s on 16 vCPUs (AMD EPYC).", "HSE06 relaxation of the host's own cell in our DFT code (6 atoms): 11 s on 8 vCPUs (AMD EPYC).", "HSE06 band edges of the host in our DFT code (6 atoms): 81 s on 8 vCPUs (Intel Xeon).", "DD-RSH-CAM single point, with a search for lower states, in our DFT code, 2 runs (48 atoms): 182 to 235 s each on 8 vCPUs (AMD EPYC, Intel Xeon).", "DD-RSH-CAM relaxation, with a search for lower states, in our DFT code, 5 runs (48 atoms): 191 to 2,168 s each on 8 vCPUs (AMD EPYC, Intel Xeon).", "DD-RSH-CAM band edges of the host in our DFT code (6 atoms): 13 s on 16 vCPUs (AMD EPYC).", "DD-RSH-CAM relaxation of the host's own cell in our DFT code (6 atoms): 17 s on 8 vCPUs (AMD EPYC).", "DD-RSH-CAM band edges of the host in our DFT code (6 atoms): 32 s on 8 vCPUs (Intel Xeon).", "HSE06 single point of a reference in our DFT code, 2 runs (2 atoms): 15 to 16 s each on 8 vCPUs (AMD EPYC).", "r²SCAN+rVV10 single point, with a search for lower states, in our DFT code, 3 runs (48 atoms): 53 to 78 s each on 8 vCPUs (AMD EPYC, Intel Xeon).", "r²SCAN+rVV10 single point of a reference in our DFT code, 2 runs (2 atoms): 3 to 4 s each on 8 vCPUs (AMD EPYC).", "G₀W₀ of the host in our DFT code (6 atoms): 13 s on 16 vCPUs (AMD EPYC).", "G₀W₀ of a doped supercell in our DFT code, 2 runs (48 atoms): 93 to 171 s each on 16 vCPUs (Intel Xeon)."]}